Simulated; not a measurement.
{"formula": "Sc2ZrZnN", "space_group": "P4/mmm", "property": "optical response and colour of a metal", "method": {"name": "r²SCAN", "program": "dft", "known_error": "In our tests on 21 metals, its reflectance near 633 nm missed the measured one by 4 percentage points in the median, but by 19 to 28 in copper, TiN and AuAl₂, and in an earlier test by 38 in VN."}, "notes": ["The spectrum is that of independent particles, without local fields or spin–orbit coupling. The free electrons' damping isn't calculated, but taken as 0.1 eV. The transitions between bands are smeared by 0.1 eV, and their lifetimes, which would smooth peaks and dips, are left out.", "A reflectance is a flat surface's at normal incidence, and the colour is that of its mirror reflection in daylight. They and ε are means over polarisations. The film is free-standing and has that mean ε, and the sunlight is AM1.5G. The sphere is far smaller than the wavelength, and a value for a range is a mean over photon energy. The dip is the lowest clear local minimum from 390 to 750 nm, and its place is only rough.", "The lowest plasmon is taken as the first energy at which ε₁ rises through zero with an ε₂ under 2, or under 5 if that zero is sharp. The strongest peak of energy loss can lie far higher. Over 8 eV ε₁ often grazes zero, so the plasmon can be many eV wide, and another zero could have counted. Its energy hasn't been tested against measurement."], "structure": {"cell": {"a": 4.364, "c": 4.453}, "sites": [["Sc", "2e", 0, 0.5, 0.5], ["Zr", "1a", 0, 0, 0], ["Zn", "1c", 0.5, 0.5, 0], ["N", "1b", 0, 0, 0.5]], "relaxed_in": "r²SCAN", "starting_structure": "a calculated one from the Alexandria database"}, "values": {"unscreened_plasma_energy_of_free_electrons_eV": 3.18, "least_unscreened_plasma_energy_over_polarisations_eV": 2.73, "polarisation_of_plasmon_and_onset": "along c", "lowest_plasmon_eV": 9.03, "interband_onset_eV": null, "reflectance_percent": {"450 nm": 56, "550 nm": 54, "633 nm": 45, "650 nm": 44}, "permittivity_at_633_nm": {"ε1": 13, "ε2": 16}, "dip_in_reflectance": {"wavelength_nm": 660, "reflectance_percent": 44}, "interband_ε2": {"0.5 eV": 4.7, "0.75 eV": 5.7, "1 eV": 12, "1.25 eV": 15, "1.5 eV": 20, "2 eV": 18, "3 eV": 12, "5 eV": 5.9}, "colour_CIELAB": {"L*": 77, "a*": -2, "b*": -3, "C*": 4}, "sunlight_absorbed_by_an_opaque_piece_percent": 52, "daylight_through_a_10_nm_film_percent": 20, "width_of_hyperbolic_range_eV": 0.05, "absorption_of_a_small_sphere_in_water_um2_per_um3": {"400 to 700 nm": 13, "700 to 1350 nm": 4.3}, "mean_interband_ε2_from_800_to_2500_nm": 12}, "ground_state": {"method": "r²SCAN", "program": "dft", "energy_above_hull_meV_per_atom": 28, "magnetic_order": "none"}, "notes_on_the_results": {"notes": ["The free electrons' plasma energy is 3.18 eV (2.7 across c and 3.9 along c). The plasmon is given for light polarised along c, where the crystal conducts best. That polarisation's ε₁ first rises through zero at 0.80 eV, but with an ε₂ of 5.5 that is too damped to count as a plasmon. The lowest zero that is sharp, or has little loss, is the plasmon at 9.03 eV.", "Up to 8 eV, the mean ε₂ of the transitions between bands has local peaks of 21 at 1.6 eV, 24 at 2.2 eV, 11 at 3.9 eV and 13 at 5.7 eV. For light polarised along c, the ε₂ of the transitions between bands is already over 1 at 0.3 eV, the lowest energy that is looked at, so no onset is given. A clear window, in which it stays under 1 just above the plasmon, is looked for only where the plasmon lies under 5 eV.", "Between 0.5 and 5 eV, a small sphere of it in water absorbs with its most prominent peak at 4.20 eV, where its cross-section for each volume is 65 μm² per μm³ and ε is −1.5 + 6.1i for the polarisation that absorbs most. The sphere's plasmon needs ε₁ near −3.5 and a small ε₂.", "From 0.68 eV to 0.73 eV the crystal is hyperbolic: ε₁ is negative for one polarisation and positive for another, and in both larger in size than ε₂. The loss matters least at 0.71 eV, where ε is 11 + 9.1i across c and −7.8 + 6.0i along c. Its lower end is set by the positive ε₁, and just beyond it ε is 9.0 + 9.3i across c. Its upper end is set by the negative ε₁, and just beyond it ε is −5.0 + 5.7i along c."]}, "run_times": {"this_property": ["r²SCAN single point with independent-particle optics (5 atoms, 686 k-points, 68 bands, k·p interpolation between the k-points): 39 s on 4 vCPUs (AMD EPYC)."]}}